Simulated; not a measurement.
{"formula": "TlH2PO3", "space_group": "Pna2_1", "property": "Pockels effect", "method": {"name": "r²SCAN perturbation theory for χ⁽²⁾, the Raman tensors, the Born charges and the vibrations at Γ, in a clamped cell at 0 K and at low optical frequency", "program": "The DFT code, with our own scripts for combining those by Veithen, Gonze and Ghosez's formula", "known_error": "The error of these figures isn't known, since our tests against measurement counted no such run."}, "notes": ["The groups that contain hydrogen are held in one orientation here. In a real crystal such groups often turn or are disordered, which can average their share of the effect away.", "The values leave out spin–orbit coupling.", "The remaining notes are on the crystal's structure and ground state.", "The gap in r²SCAN is typically 20 to 30% too narrow, by our tests.", "With spin–orbit coupling a gap in r²SCAN is usually too narrow, so it needn't be nearer the real one than the gap without."], "caution": "Some of these results are doubtful; see the notes after them.", "structure": {"cell": {"a": 6.655, "b": 6.842, "c": 8.879}, "sites": [["Tl", "4a", 0.0079, 0.0556, 0], ["H", "4a", 0.0543, 0.3917, 0.3688], ["H", "4a", 0.2186, 0.6969, 0.2185], ["P", "4a", 0.0333, 0.5091, 0.747], ["O", "4a", 0.1334, 0.6535, 0.6438], ["O", "4a", 0.1491, 0.5885, 0.1606], ["O", "4a", 0.1671, 0.3507, 0.8133]], "relaxed_in": "r²SCAN", "starting_structure": "a calculated one from the Materials Cloud three-dimensional crystals database, as copied in the data set Massive Atomic Diversity"}, "values": {"largest_r_pm_per_V": null, "largest_n3r_pm_per_V": null, "largest_n3r_over_the_permittivity_along_the_field_pm_per_V": null}, "ground_state": {"method": "r²SCAN", "program": "dft", "energy_above_hull_meV_per_atom": 9, "magnetic_order": "none"}, "notes_on_the_results": {"notes": ["This run failed a check, so its figures are only in these notes, as calculated, and aren't given as values. Most of the result comes from the ions, and a proton lies in a short hydrogen bond. Harmonic vibrations describe such a bond poorly, since they leave out the proton's zero-point motion and tunnelling.", "The electrons' response keeps r²SCAN's own gap, which is about 4.1 eV on its k-mesh, though a mesh can miss the band edges. The cell is clamped, as above its acoustic resonances, so the part that a piezoelectric strain adds is left out.", "r in pm/V, with its electrons' and its ions' parts in brackets, and x, y and z along a, b and c: r₃₃ = +1.47 (−0.20, +1.67), r₂₃ = −1.08 (−0.46, −0.62), r₄₂ = −1.04 (−0.47, −0.57), r₅₁ = −0.75 (−0.30, −0.45), r₁₃ = −0.62 (−0.30, −0.33), and symmetry gives the rest.", "The largest coefficient for any polarisation of the light and direction of the field is 1.47 pm/V, for light polarised along c and a field along c. The clamped permittivity along that field is 7.22.", "Of that coefficient, taken as positive, the electrons give −0.20 pm/V and the ions +1.67. The ions' largest parts come from the vibrations at 85 cm⁻¹ (+0.55 pm/V, with its kinetic energy 52% on O, 32% on P and 14% on Tl), 101 cm⁻¹ (+0.51 pm/V, with 72% on O and 18% on P) and 72 cm⁻¹ (+0.34 pm/V, with 65% on O, 21% on P and 11% on Tl). An assumed error of 0.06 eV/Å² in the force constants could change the largest r by about 0.28 pm/V.", "The electrons' refractive index n at low frequency is 1.734 for light polarised along a, 1.741 along b and 1.719 along c. A field E changes the refractive index n by −n³rE/2.", "The product n³r reaches 7.48 pm/V, for about the same light and field as r.", "The ratio of n³r to the clamped permittivity along the field reaches 1.04 pm/V, for about the same light and field as r.", "A proton lies in a short hydrogen bond, which harmonic vibrations describe poorly, so the ions' part is rough."]}, "run_times": {"this_property": ["r²SCAN DFPT Raman tensors and χ⁽²⁾ with their ground state (28 atoms, 18 k-points, 48-point k-mesh for the density and further k-points of its own for the field's response): 62 s on 16 vCPUs (AMD EPYC).", "r²SCAN DFPT Γ-point phonons, permittivity and Born charges with their ground state (28 atoms, 24 k-points, further k-points of its own for the field's response): 64 s on 16 vCPUs (AMD EPYC).", "Together these used 34 vCPU-minutes."]}}